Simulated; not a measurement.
{"material": "Pt₃Si on In₂AsP(001)", "family": "metallic compounds on III–V and II–VI semiconductors", "design": {"semiconductor": "In2AsP", "face": "(001)", "contact": "Pt3Si"}, "name": "Pt₃Si on In₂AsP(001)", "semiconductor": "In2AsP", "semiconductor_face": "(001)", "contact": "Pt3Si", "contact_structure": "cementite type", "contact_space_group": "Pnma", "spin": "none, so any magnetic order is left out", "terminating_element": null, "segregated_element": null, "method": "Periodic cells of alternating semiconductor and contact, each with two interfaces and its own orientation of the contact, which takes the strain. The learned potential PET-MAD chose each cell's endings and arrangement. Our DFT code then relaxed all but the semiconductor's middle in r²SCAN (PAW, 480 eV). A barrier joins r²SCAN's Fermi level to the bulk's HSE06 band edges through the electrostatic potential in that middle, with spin–orbit coupling in the valence edge. It and the interface energy are means of the cell's two interfaces. The interface energy is against the bulk semiconductor and the strained contact, whose strain energy is the learned potential's, at the chemical potentials given, which are in the middle of any range that is left free, and against the pure element for any added atoms. That with no reservoir has each cell at the potentials that favour it least, of those that the two crystals allow with the difference between the two mixed elements held as given. A relaxation has settled once its forces are under 0.12 eV/Å and the next step promises under 0.03 eV, or once they are under 0.35 eV/Å and two steps have gained under 0.03 eV.", "check_against_measurements": {"summary": "This method failed its comparison with measurements on such contacts. Against 47 published barriers of cleanly laid contacts on III–V crystals, nearly all pure metals and two on an antimony-covered face, it was 0.30 eV off (root mean square), and 0.19 eV too low on average. The difference between two contacts on one crystal was 0.22 eV off, which is worse than the 0.17 eV of predicting none, though the difference between two semiconductors under one metal did beat that. These compounds, the ordered alloys and interface energies are unchecked. So these values are this method's, and aren't known to be a real contact's.", "properties": {}}, "notes": ["arsenic's chemical potential is against its layers as r²SCAN relaxed them, which lie much further apart than in grey arsenic", "every interface is clean and at 0 K; the search lets the outer 3 to 4 Å of each crystal mix, which for a reactive metal can take up most or all of the contact, as that may be only 11 Å thick", "the search is short and can miss the lowest arrangement, and the barriers have no image lowering or band bending", "the k-mesh is shifted to leave out the zone's centre, so states at a band's very edge aren't sampled; a negative barrier means that the Fermi level lies in the band, and its size is rough", "VASP supplied the band edges' small steps from the k-mesh to the true extrema, and the spin–orbit shift", "the two mixed elements' chemical potentials differ as the energies of formation of InAs and InP do, or as nearly as the contact allows", "In₂AsP is an ordered crystal, which stands for the alloy with equal parts"], "caution": "Some of these results are doubtful; see the notes after them.", "electron_barrier_eV": 0.13, "hole_barrier_eV": 0.62, "hse06_band_gap_eV": 0.75, "interface_energy_J_per_m2": 0.68, "interface_energy_with_no_reservoir_J_per_m2": 0.68, "values_are": "means over the cells", "cells_without_a_result": 0, "barrier_standard_error_eV": 0.14, "barrier_standard_error_is": "from the 0.14 eV by which such a contact's cells usually scatter", "chemical_potentials_against_the_elements_eV": {"In": -0.37, "As": -0.39, "P": -0.37, "Pt": -0.36, "Si": -1.07}, "cells": [{"contact_face": "(011)", "contact_strains_percent": [6.2, -4.0], "area_angstrom2": 108.3, "formula": "As30In60P30Pt72Si24", "electron_barrier_eV": 0.13, "hole_barrier_eV": 0.62, "interface_energy_J_per_m2": 0.68, "rough_electron_barriers_at_the_semiconductors_upper_and_lower_faces_from_the_field_in_its_middle_eV": [0.06, 0.21], "k_mesh": [4, 2, 1], "largest_force_eV_per_angstrom": 0.07, "relaxation_settled": true, "thickest_mixed_layer_angstrom": 2.4, "contact_atoms": 96, "contact_atoms_over_3.6_angstrom_from_the_semiconductors": 53, "structure_from_the_learned_potential": {"lattice_angstrom": [[4.247, 4.248, 0.0], [-12.742, 12.744, 0.0], [-3.841, 1.86, 43.346]], "species": ["Pt", "Pt", "Si", "Si", "Pt", "Si", "Pt", "Si", "Si", "Pt", "Pt", "Pt", "Pt", "Pt", "Pt", "Pt", "Pt", "Pt", "Pt", "P", "Pt", "Si", "Si", "Si", "P", "P", "Pt", "Pt", "Pt", "Pt", "Pt", "P", "Pt", "Pt", "P", "P", "In", "Pt", "Pt", "In", "In", "In", "In", "In", "As", "As", "As", "As", "As", "As", "In", "In", "In", "In", "In", "In", "P", "P", "P", "P", "P", "P", "In", "In", "In", "In", "In", "In", "As", "As", "As", "As", "As", "As", "In", "In", "In", "In", "In", "In", "P", "P", "P", "P", "P", "P", "In", "In", "In", "In", "In", "In", "As", "As", "As", "As", "As", "As", "In", "In", "In", "In", "In", "In", "P", "P", "P", "P", "P", "P", "In", "In", "In", "In", "In", "In", "As", "As", "As", "As", "As", "As", "In", "In", "In", "In", "In", "In", "P", "P", "P", "P", "P", "P", "In", "In", "In", "In", "In", "In", "As", "As", "As", "As", "As", "As", "In", "In", "Pt", "In", "In", "In", "Pt", "Pt", "Pt", "Pt", "In", "Pt", "Si", "Si", "Si", "Pt", "Si", "Pt", "Pt", "Pt", "Pt", "Pt", "Pt", "Pt", "Pt", "Pt", "Pt", "Pt", "Pt", "Pt", "Si", "Si", "Si", "Pt", "Si", "Pt", "Pt", "Pt", "Pt", "Pt", "Pt", "Pt", "Si", "Si", "Si", "Si", "Pt", "Pt", "Pt", "Pt", "Pt", "Pt", "Pt", "Pt", "Pt", "Pt", "Pt", "Pt", "Pt", "Pt", "Pt", "Pt", "Si", "Si", "Si", "Si", "Pt", "Pt", "Pt", "Pt"], "cartesian_positions_angstrom": [[-7.928, 16.43, -18.073], [-2.02, 3.065, -17.924], [-4.87, 7.979, -17.88], [-3.795, 11.683, -17.711], [-8.215, 9.934, -17.997], [-9.815, 11.741, -17.728], [-1.547, 9.892, -17.68], [-3.429, 4.982, -17.446], [2.758, 4.985, -17.517], [0.397, 4.896, -17.404], [0.488, 2.132, -17.051], [-9.523, 14.089, -17.104], [-6.195, 11.511, -16.865], [-0.724, 7.387, -16.694], [-4.196, 9.669, -16.302], [-3.778, 6.904, -16.071], [-6.948, 15.127, -15.884], [-8.092, 8.37, -15.549], [3.644, 4.16, -15.508], [-0.658, 5.328, -15.406], [-2.678, 4.245, -15.298], [-2.168, 8.77, -15.421], [2.045, 2.48, -15.268], [-9.592, 12.668, -15.201], [-6.274, 9.734, -15.173], [-6.07, 13.13, -15.128], [-6.115, 6.642, -14.543], [-0.06, 3.242, -14.422], [-7.667, 11.651, -14.31], [-1.908, 6.818, -14.016], [0.84, 6.129, -13.846], [-1.158, 1.337, -13.78], [-11.384, 13.54, -13.69], [-8.816, 14.454, -13.629], [-10.973, 11.1, -13.522], [-4.127, 6.335, -13.379], [-4.127, 11.211, -13.034], [-9.163, 9.691, -12.991], [-6.327, 9.591, -12.886], [-0.078, 8.218, -12.342], [-0.107, 4.357, -12.002], [-8.859, 16.478, -11.825], [-8.5, 12.426, -11.805], [-4.33, 8.237, -11.667], [-6.102, 12.83, -10.775], [-2.28, 4.242, -10.554], [-6.796, 8.58, -10.581], [-2.04, 8.526, -10.487], [-10.776, 12.664, -10.457], [1.886, 4.186, -10.284], [-6.33, 10.704, -9.044], [-10.613, 10.505, -8.962], [-2.126, 6.372, -8.96], [-2.117, 10.682, -8.974], [2.11, 1.998, -8.876], [2.135, 6.431, -8.934], [-4.247, 10.62, -7.501], [-8.495, 10.62, -7.501], [0.0, 6.372, -7.501], [-4.247, 6.372, -7.501], [-8.495, 14.868, -7.501], [0.0, 2.124, -7.501], [-4.247, 12.744, -6.048], [-8.495, 12.744, -6.048], [0.0, 8.496, -6.048], [-4.247, 8.496, -6.048], [0.0, 0.0, -6.048], [0.0, 4.248, -6.048], [-6.371, 12.744, -4.501], [-10.618, 12.744, -4.501], [-2.124, 8.496, -4.501], [-6.371, 8.496, -4.501], [2.124, 4.248, -4.501], [-2.124, 4.248, -4.501], [-6.371, 10.62, -2.952], [-10.618, 10.62, -2.952], [-2.124, 6.372, -2.952], [-2.124, 10.62, -2.952], [2.124, 2.124, -2.952], [2.124, 6.372, -2.952], [-4.247, 10.62, -1.5], [-8.495, 10.62, -1.5], [0.0, 6.372, -1.5], [-4.247, 6.372, -1.5], [-8.495, 14.868, -1.5], [0.0, 2.124, -1.5], [-4.247, 12.744, -0.047], [-8.495, 12.744, -0.047], [0.0, 8.496, -0.047], [-4.247, 8.496, -0.047], [0.0, 0.0, -0.047], [0.0, 4.248, -0.047], [-6.371, 12.744, 1.5], [-10.618, 12.744, 1.5], [-2.124, 8.496, 1.5], [-6.371, 8.496, 1.5], [2.124, 4.248, 1.5], [-2.124, 4.248, 1.5], [-6.371, 10.62, 3.048], [-10.618, 10.62, 3.048], [-2.124, 6.372, 3.048], [-2.124, 10.62, 3.048], [2.124, 2.124, 3.048], [2.124, 6.372, 3.048], [-4.247, 10.62, 4.501], [-8.495, 10.62, 4.501], [0.0, 6.372, 4.501], [-4.247, 6.372, 4.501], [-8.495, 14.868, 4.501], [0.0, 2.124, 4.501], [-4.247, 12.744, 5.954], [-8.495, 12.744, 5.954], [0.0, 8.496, 5.954], [-4.247, 8.496, 5.954], [0.0, 0.0, 5.954], [0.0, 4.248, 5.954], [-6.371, 12.744, 7.501], [-10.618, 12.744, 7.501], [-2.124, 8.496, 7.501], [-6.371, 8.496, 7.501], [2.124, 4.248, 7.501], [-2.124, 4.248, 7.501], [-6.408, 10.618, 9.019], [-10.702, 10.624, 9.046], [-2.071, 6.366, 9.018], [-2.125, 10.626, 9.022], [2.095, 2.128, 9.085], [2.19, 6.37, 9.06], [-4.208, 6.316, 10.415], [-8.547, 10.599, 10.437], [-4.272, 10.683, 10.439], [0.049, 6.304, 10.49], [-8.542, 14.828, 10.58], [-0.002, 2.166, 10.644], [-4.215, 8.495, 11.729], [-4.134, 4.193, 11.86], [-4.402, 12.779, 11.946], [-8.542, 12.62, 11.993], [-12.681, 12.716, 12.044], [0.103, 4.327, 12.153], [-6.365, 8.558, 13.219], [-2.09, 8.499, 13.242], [-6.461, 12.931, 13.615], [-10.595, 12.592, 13.631], [-2.222, 4.208, 13.715], [2.233, 4.451, 13.839], [-6.32, 6.432, 14.691], [-2.501, 6.572, 14.961], [-6.889, 14.925, 15.041], [-9.784, 14.703, 15.104], [-0.761, 2.335, 15.198], [-5.67, 9.935, 15.302], [-3.624, 4.071, 15.955], [-6.632, 12.344, 15.997], [1.236, 4.01, 16.089], [-4.54, 7.499, 16.5], [-8.768, 10.702, 16.698], [-3.422, 9.924, 16.87], [0.412, 6.149, 16.792], [-11.558, 11.882, 16.928], [-5.229, 5.432, 17.166], [1.134, 1.442, 17.179], [-4.844, 11.744, 17.348], [-1.307, 4.625, 17.375], [-1.719, 7.436, 17.353], [-7.031, 8.586, 17.344], [-8.478, 13.913, 17.363], [-1.616, 1.773, 17.643], [1.158, 3.703, 18.846], [-3.871, 4.715, 18.949], [-10.471, 11.32, 18.936], [-8.871, 16.453, 18.668], [-5.148, 10.239, 19.181], [-6.219, 12.856, 18.91], [-2.119, 10.079, 19.298], [0.384, 6.245, 19.266], [-1.978, 5.982, 19.407], [-8.453, 12.421, 19.43], [0.13, 1.638, 19.517], [-3.804, 7.702, 19.394], [-6.262, 8.172, 19.559], [-10.086, 14.196, 19.64], [-8.056, 9.971, 19.597], [-1.448, 3.499, 19.938], [-3.677, 11.63, 21.075], [2.558, 5.026, 20.986], [-1.26, 7.682, 20.984], [-7.639, 13.911, 21.203], [-3.154, 9.107, 21.367], [-9.504, 15.429, 21.635], [-3.047, 2.844, 21.545], [-9.484, 9.214, 21.45], [-5.423, 8.841, 21.744], [0.837, 2.549, 21.657], [-2.962, 5.257, 21.577], [-9.218, 11.572, 21.717], [-5.494, 6.182, 21.958], [-11.816, 12.503, 21.259], [-0.199, 5.18, 21.847], [-6.446, 11.4, 21.602], [-1.531, 2.38, 23.362], [-7.95, 8.876, 23.415], [-2.854, 7.628, 23.296], [-9.117, 13.987, 23.702], [2.618, 3.847, 23.661], [-3.614, 10.326, 23.646], [-0.03, 7.577, 23.593], [-6.22, 14.216, 23.822], [-4.206, 5.701, 23.844], [-10.847, 12.381, 23.39], [0.259, 3.863, 23.765], [-5.931, 10.197, 23.731], [1.058, 1.697, 24.546], [-5.616, 7.827, 24.462], [-1.793, 5.146, 24.245], [-7.772, 11.625, 24.115]]}, "structure_relaxed_in_r2scan": {"lattice_angstrom": [[4.247, 4.248, 0.0], [-12.742, 12.744, 0.0], [-3.839, 1.87, 43.374]], "species": ["Pt", "Pt", "Si", "Si", "Pt", "Si", "Pt", "Si", "Si", "Pt", "Pt", "Pt", "Pt", "Pt", "Pt", "Pt", "Pt", "Pt", "Pt", "P", "Pt", "Si", "Si", "Si", "P", "P", "Pt", "Pt", "Pt", "Pt", "Pt", "P", "Pt", "Pt", "P", "P", "In", "Pt", "Pt", "In", "In", "In", "In", "In", "As", "As", "As", "As", "As", "As", "In", "In", "In", "In", "In", "In", "P", "P", "P", "P", "P", "P", "In", "In", "In", "In", "In", "In", "As", "As", "As", "As", "As", "As", "In", "In", "In", "In", "In", "In", "P", "P", "P", "P", "P", "P", "In", "In", "In", "In", "In", "In", "As", "As", "As", "As", "As", "As", "In", "In", "In", "In", "In", "In", "P", "P", "P", "P", "P", "P", "In", "In", "In", "In", "In", "In", "As", "As", "As", "As", "As", "As", "In", "In", "In", "In", "In", "In", "P", "P", "P", "P", "P", "P", "In", "In", "In", "In", "In", "In", "As", "As", "As", "As", "As", "As", "In", "In", "Pt", "In", "In", "In", "Pt", "Pt", "Pt", "Pt", "In", "Pt", "Si", "Si", "Si", "Pt", "Si", "Pt", "Pt", "Pt", "Pt", "Pt", "Pt", "Pt", "Pt", "Pt", "Pt", "Pt", "Pt", "Pt", "Si", "Si", "Si", "Pt", "Si", "Pt", "Pt", "Pt", "Pt", "Pt", "Pt", "Pt", "Si", "Si", "Si", "Si", "Pt", "Pt", "Pt", "Pt", "Pt", "Pt", "Pt", "Pt", "Pt", "Pt", "Pt", "Pt", "Pt", "Pt", "Pt", "Pt", "Si", "Si", "Si", "Si", "Pt", "Pt", "Pt", "Pt"], "cartesian_positions_angstrom": [[-7.948, 16.282, -17.976], [-2.037, 2.996, -17.956], [-4.86, 7.934, -17.922], [-3.781, 11.665, -17.727], [-8.13, 9.917, -18.016], [-9.78, 11.616, -17.694], [-1.52, 9.834, -17.718], [-3.4, 5.0, -17.475], [2.753, 4.935, -17.451], [0.378, 4.906, -17.47], [0.46, 2.139, -17.059], [-9.674, 13.988, -17.22], [-6.168, 11.531, -16.843], [-0.666, 7.37, -16.761], [-4.144, 9.661, -16.375], [-3.836, 6.868, -16.074], [-6.844, 15.205, -15.758], [-8.049, 8.409, -15.59], [3.696, 4.185, -15.469], [-0.549, 5.312, -15.394], [-2.566, 4.205, -15.409], [-2.168, 8.678, -15.456], [2.09, 2.513, -15.3], [-9.506, 12.79, -15.188], [-6.218, 9.726, -15.258], [-6.032, 13.142, -15.07], [-6.171, 6.538, -14.576], [-0.074, 3.174, -14.445], [-7.652, 11.641, -14.351], [-1.942, 6.742, -14.083], [0.826, 6.199, -13.78], [-1.199, 1.308, -13.751], [-11.288, 13.601, -13.64], [-8.763, 14.565, -13.621], [-10.921, 11.177, -13.417], [-4.175, 6.329, -13.389], [-4.116, 11.21, -13.044], [-9.146, 9.695, -13.031], [-6.304, 9.551, -12.979], [-0.187, 8.24, -12.346], [-0.121, 4.322, -12.044], [-8.81, 16.589, -11.793], [-8.44, 12.493, -11.848], [-4.328, 8.252, -11.698], [-6.076, 12.784, -10.724], [-2.302, 4.232, -10.588], [-6.801, 8.578, -10.602], [-2.07, 8.51, -10.458], [-10.716, 12.707, -10.456], [1.875, 4.194, -10.306], [-6.345, 10.69, -9.035], [-10.615, 10.51, -8.977], [-2.128, 6.335, -8.963], [-2.128, 10.683, -8.98], [2.113, 2.031, -8.874], [2.134, 6.442, -8.945], [-4.247, 10.62, -7.501], [-8.495, 10.62, -7.501], [0.0, 6.372, -7.501], [-4.247, 6.372, -7.501], [-8.495, 14.868, -7.501], [0.0, 2.124, -7.501], [-4.247, 12.744, -6.048], [-8.495, 12.744, -6.048], [0.0, 8.496, -6.048], [-4.247, 8.496, -6.048], [0.0, 0.0, -6.048], [0.0, 4.248, -6.048], [-6.371, 12.744, -4.501], [-10.618, 12.744, -4.501], [-2.124, 8.496, -4.501], [-6.371, 8.496, -4.501], [2.124, 4.248, -4.501], [-2.124, 4.248, -4.501], [-6.371, 10.62, -2.952], [-10.618, 10.62, -2.952], [-2.124, 6.372, -2.952], [-2.124, 10.62, -2.952], [2.124, 2.124, -2.952], [2.124, 6.372, -2.952], [-4.247, 10.62, -1.5], [-8.495, 10.62, -1.5], [0.0, 6.372, -1.5], [-4.247, 6.372, -1.5], [-8.495, 14.868, -1.5], [0.0, 2.124, -1.5], [-4.247, 12.744, -0.047], [-8.495, 12.744, -0.047], [0.0, 8.496, -0.047], [-4.247, 8.496, -0.047], [0.0, 0.0, -0.047], [0.0, 4.248, -0.047], [-6.371, 12.744, 1.5], [-10.618, 12.744, 1.5], [-2.124, 8.496, 1.5], [-6.371, 8.496, 1.5], [2.124, 4.248, 1.5], [-2.124, 4.248, 1.5], [-6.371, 10.62, 3.048], [-10.618, 10.62, 3.048], [-2.124, 6.372, 3.048], [-2.124, 10.62, 3.048], [2.124, 2.124, 3.048], [2.124, 6.372, 3.048], [-4.247, 10.62, 4.501], [-8.495, 10.62, 4.501], [0.0, 6.372, 4.501], [-4.247, 6.372, 4.501], [-8.495, 14.868, 4.501], [0.0, 2.124, 4.501], [-4.247, 12.744, 5.954], [-8.495, 12.744, 5.954], [0.0, 8.496, 5.954], [-4.247, 8.496, 5.954], [0.0, 0.0, 5.954], [0.0, 4.248, 5.954], [-6.371, 12.744, 7.501], [-10.618, 12.744, 7.501], [-2.124, 8.496, 7.501], [-6.371, 8.496, 7.501], [2.124, 4.248, 7.501], [-2.124, 4.248, 7.501], [-6.404, 10.618, 9.024], [-10.715, 10.625, 9.045], [-2.09, 6.366, 9.024], [-2.126, 10.624, 9.033], [2.086, 2.127, 9.096], [2.173, 6.369, 9.069], [-4.215, 6.308, 10.434], [-8.558, 10.609, 10.419], [-4.274, 10.681, 10.441], [0.025, 6.305, 10.489], [-8.546, 14.827, 10.578], [-0.019, 2.173, 10.646], [-4.209, 8.493, 11.743], [-4.16, 4.179, 11.888], [-4.402, 12.796, 11.93], [-8.556, 12.612, 11.989], [-12.712, 12.717, 12.028], [0.077, 4.341, 12.166], [-6.371, 8.607, 13.211], [-2.105, 8.535, 13.283], [-6.465, 12.939, 13.586], [-10.621, 12.67, 13.599], [-2.246, 4.222, 13.752], [2.211, 4.513, 13.828], [-6.346, 6.497, 14.723], [-2.532, 6.604, 15.002], [-6.896, 14.965, 14.974], [-9.768, 14.722, 15.109], [-0.738, 2.324, 15.221], [-5.644, 9.992, 15.296], [-3.577, 4.082, 15.991], [-6.586, 12.422, 16.001], [1.269, 4.023, 16.086], [-4.552, 7.599, 16.491], [-8.766, 10.765, 16.563], [-3.376, 9.971, 16.956], [0.412, 6.172, 16.819], [-11.612, 11.892, 16.861], [-5.151, 5.512, 17.184], [1.146, 1.441, 17.199], [-4.822, 11.786, 17.349], [-1.275, 4.667, 17.417], [-1.689, 7.508, 17.378], [-7.052, 8.716, 17.364], [-8.489, 13.915, 17.375], [-1.634, 1.791, 17.666], [1.171, 3.697, 18.828], [-3.786, 4.652, 18.918], [-10.464, 11.325, 18.84], [-8.861, 16.469, 18.645], [-5.19, 10.262, 19.183], [-6.253, 12.858, 18.902], [-2.012, 10.003, 19.374], [0.393, 6.185, 19.34], [-1.996, 6.04, 19.408], [-8.469, 12.395, 19.43], [0.17, 1.619, 19.526], [-3.781, 7.75, 19.443], [-6.26, 8.106, 19.473], [-10.032, 14.243, 19.652], [-8.109, 9.92, 19.65], [-1.411, 3.446, 19.945], [-3.63, 11.593, 21.068], [2.629, 5.001, 21.048], [-1.251, 7.638, 21.06], [-7.625, 13.865, 21.212], [-3.153, 9.11, 21.404], [-9.426, 15.426, 21.699], [-3.023, 2.789, 21.559], [-9.482, 9.193, 21.5], [-5.455, 8.829, 21.684], [0.912, 2.55, 21.647], [-2.977, 5.19, 21.574], [-9.192, 11.574, 21.738], [-5.467, 6.165, 22.042], [-11.75, 12.47, 21.195], [-0.213, 5.127, 21.866], [-6.42, 11.377, 21.614], [-1.544, 2.347, 23.401], [-7.958, 8.802, 23.399], [-2.822, 7.579, 23.291], [-9.098, 13.978, 23.723], [2.605, 3.815, 23.731], [-3.653, 10.246, 23.674], [0.014, 7.476, 23.66], [-6.196, 14.233, 23.832], [-4.153, 5.59, 23.878], [-10.839, 12.399, 23.357], [0.262, 3.822, 23.77], [-5.965, 10.146, 23.744], [1.044, 1.656, 24.521], [-5.626, 7.776, 24.411], [-1.748, 5.15, 24.272], [-7.751, 11.597, 24.124]]}}], "notes_on_the_results": {"notes": ["at electron barriers under 0.10 eV the Fermi level is inside r²SCAN's own conduction band, whose electrons may hold the barrier up", "in its cell the two crystals have mixed, so the interface isn't abrupt: the barrier there is that of the mixed layer found, and not of the contact's own crystal and face, and the interface energy includes the heat of that reaction, as far as this thin cell and short search let it go", "along (001) this ordered alloy is a stack of pure planes, and the search tried only three of each face's four endings, so which parent compound's layer meets the contact, and a surplus of up to a plane, may come from that limit or from only a slight preference"]}, "run_times": ["structure search with the learned potential PET-MAD (216 atoms): 1,243 s on 16 vCPUs (AMD EPYC).", "r²SCAN relaxation in our DFT code (216 atoms): 314 s on 60 vCPUs (Intel Xeon).", "r²SCAN single point in our DFT code (216 atoms): 517 s on 60 vCPUs (AMD EPYC)."]}